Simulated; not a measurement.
{"formula": "Mo2FeGaN", "space_group": "P4/mmm", "property": "relaxed structure and formation energy", "method": {"name": "r²SCAN", "program": "dft", "known_error": "On magnetic metals in our tests, it missed measured formation enthalpies by 0.08 eV per atom and volumes by 2% on average. Its competing phases and elements may have used any of our builds. Put on one zero, their energies agreed within 0.13 meV per atom in nine of ten, but about one magnetic run in fifty ended in another state."}, "notes": ["A learned potential took the relaxation's first steps, and DFT finished it. No distortion of lower symmetry was looked for, except any that an order of spins or orbitals brings, so the crystal may be unstable against one.", "The hull is built from a list of measured and predicted phases of these elements, in the same method. Most of those were relaxed by a learned potential and then loosely by DFT, which in a few left the potential's cell as it was.", "In our tests the cohesive energies of 22 transition metals missed by 0.4 eV per atom on average, and a compound carries its elements' errors in proportion.", "The states at the Fermi level are averaged over about 0.1 eV.", "Our list of phases has no other structure of this formula, so none was compared.", "r²SCAN can give a metal moments that are too large, or that the real one lacks, and can choose the wrong order."], "caution": "Some of these results are doubtful; see the notes after them.", "values": {"formation_energy_eV_per_atom": -0.157, "energy_above_hull_meV_per_atom": 171, "cohesive_energy_eV_per_atom": 4.87, "band_gap_eV": 0.0, "states_at_fermi_level_per_eV_per_atom": 0.49, "unenhanced_sommerfeld_coefficient_mJ_per_K2_per_mol_of_atoms": 1.17, "density_g_per_cm3": 8.67, "volume_Å3_per_atom": 12.69, "magnetic_order": "ferromagnetic", "kind_of_order_is_decided_in_this_method": false, "net_moment_μB_per_formula_unit": 1.53, "dimensions_of_bonding": 3, "is_polar": false, "nearest_neighbours_Å": {"Fe–N": 1.88, "Mo–N": 2.05, "Mo–Ga": 2.79}, "neighbours": {"Mo": "2 N at 2.05 Å (180° apart), 4 Fe at 2.79 Å, 4 Ga at 2.79 Å and 4 Mo at 2.90 Å", "Fe": "2 N at 1.88 Å (180° apart), 8 Mo at 2.79 Å and 4 Ga at 2.90 Å", "Ga": "8 Mo at 2.79 Å and 4 Fe at 2.90 Å [cuboctahedron]", "N": "2 Fe at 1.88 Å and 4 Mo at 2.05 Å [NFe₂Mo₄ octahedron]"}, "shortest_distances_of_other_pairs_Å": {"Fe–Fe": 3.77, "Ga–Ga": 3.77}, "lowest_mixture_of_other_formulas": [{"formula": "Mo3Ga", "space_group": "Pm-3n", "share_of_atoms": 0.359, "formation_energy_eV_per_atom": -0.187, "structure_is_from": "the Materials Project"}, {"formula": "Mo5N6", "space_group": "P6_3/mcm", "share_of_atoms": 0.287, "formation_energy_eV_per_atom": -0.595, "structure_is_by_analogy": true}, {"formula": "Fe3Ga", "space_group": "Pm-3m", "share_of_atoms": 0.267, "formation_energy_eV_per_atom": -0.126, "structure_is_from": "the Materials Project"}, {"formula": "GaN", "space_group": "P6_3mc", "share_of_atoms": 0.087, "formation_energy_eV_per_atom": -0.653, "structure_is_from": "the Materials Project"}], "energy_above_that_mixture_meV_per_atom": 171}, "structure": {"cell": {"a": 4.104, "c": 3.768}, "sites": [["Mo", "2e", 0, 0.5, 0.5], ["Fe", "1a", 0, 0, 0], ["Ga", "1c", 0.5, 0.5, 0], ["N", "1b", 0, 0, 0.5]], "relaxed_in": "r²SCAN", "before_relaxation": {"source": "a calculated one from the Alexandria database", "space_group": "P4/mmm", "cell": {"a": 4.121, "c": 3.798}, "sites": [["Mo", "2e", 0, 0.5, 0.5], ["Fe", "1a", 0, 0, 0], ["Ga", "1c", 0.5, 0.5, 0], ["N", "1b", 0, 0, 0.5]]}}, "notes_on_the_results": {"notes": ["The formation energy is relative to bcc Mo, ferromagnetic bcc Fe, α-Ga and N₂ molecules.", "The magnetic order is undecided, since the lowest states are too close to rank with confidence."]}, "run_times": {"relaxation_and_ground_state": ["The learned potential PET-OMat, first guess at the structure, which DFT may not use (5 atoms): 8 s on 4 vCPUs (Intel Xeon).", "r²SCAN single point, 15 runs: from 6 s (5 atoms, 128 k-points, spin-polarised) to 34 s (5 atoms, 1,792 k-points, spin-polarised) on 4 vCPUs, summing to 5.2 min.", "r²SCAN single point, 4 runs (spin-polarised): from 13 s (20 atoms, 192 k-points, light settings) to 29 s (10 atoms, 896 k-points) on 16 vCPUs, summing to 86 s.", "r²SCAN relaxation (5 atoms, 588 k-points, spin-polarised, 6 steps): 16 s on 4 vCPUs (AMD EPYC).", "r²SCAN relaxation, 6 runs (spin-polarised): from 8 s (10 atoms, 300 k-points, 5 steps) to 62 s (20 atoms, 168 k-points, 5 steps) on 16 vCPUs, summing to 2.8 min.", "r²SCAN single point, 2 runs (5 atoms, spin-polarised, light settings): 33 s (600 k-points) and 34 s (588 k-points) on 4 vCPUs (Intel Xeon).", "r²SCAN single point with band energies (5 atoms, 1,792 k-points, bands at 307 k-points, spin-polarised): 18 s on 16 vCPUs (AMD EPYC).", "Together these used 99 vCPU-minutes."]}}